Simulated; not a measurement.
{"formula": "La2MgAu3Al4", "space_group": "P-4m2", "property": "Bader charges", "method": {"name": "r²SCAN, with Bader's analysis of the density", "program": "our DFT code", "known_error": "In our tests on over 100 crystals, our DFT code's and VASP's mean charges of an element differed by 0.01 e in the median, and by about 0.3 e at most, in perchlorates, where our DFT code's match a calculation with all the electrons."}, "notes": ["Sites are numbered by element in the order of the structure's list, and are given only where an element's atoms differ by 0.05 e or more.", "A Bader charge is not an oxidation state: in a salt it's usually smaller, and in an alloy it also counts how the atoms share the space.", "Our own script averages the atoms' charges, and gives any maximum of the density on a bond between two like atoms of a non-metal or metalloid to those atoms.", "Electrons between the atoms, as in an electride, count as an atom's unless the density has a maximum there.", "The values leave out spin–orbit coupling."], "values": {"mean_charges_e": {"La": 1.53, "Mg": 1.45, "Au": -2.77, "Al": 0.95}, "charges_of_unlike_sites_e": {"Au1": -2.38, "Au2": -2.96, "Al1": 1.6, "Al2": 1.62, "Al3": 0.29}, "mean_basin_volumes_Å3": {"La": 23.0, "Mg": 7.0, "Au": 34.9, "Al": 13.8}}, "structure": {"cell": {"a": 4.405, "c": 10.966}, "sites": [["La", "2g", 0, 0.5, 0.2561], ["Mg", "1a", 0, 0, 0], ["Au", "1b", 0.5, 0.5, 0], ["Au", "2g", 0, 0.5, 0.6252], ["Al", "1c", 0.5, 0.5, 0.5], ["Al", "1d", 0, 0, 0.5], ["Al", "2g", 0, 0.5, 0.8558]], "relaxed_in": "r²SCAN", "starting_structure": "a calculated one from the Alexandria database"}, "ground_state": {"method": "r²SCAN", "program": "our DFT code", "energy_above_hull_meV_per_atom": 20, "magnetic_order": "none"}, "run_times": {"this_property": ["Our DFT code, r²SCAN single point with Bader charges (10 atoms, 384 k-points): 34 s on 4 vCPUs (AMD EPYC)."]}}